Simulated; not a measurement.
{"formula": "Cs2NaCrBr6", "space_group": "P-3m1", "property": "refractive index and optical absorption", "method": {"name": "r²SCAN+U+rVV10 by independent particles, moved to HSE06's gap, without excitons, local fields, phonons or spin–orbit coupling", "program": "dft", "known_error": "We have no test on magnets, and in our tests on 54 other crystals with direct gaps over 1.2 eV, it missed the refractive index measured below the gap by 3% on average."}, "notes": ["In a magnet one shift for all transitions is crude, and those within an ion's own shell, which colour many such crystals, are missing.", "The onsets share the error of HSE06's gap. In our tests on 44 magnetic insulators of 3d metals, HSE06 missed the measured gap, mostly an edge of absorption, by 0.7 eV on average, and was usually too wide.", "The remaining notes are on the crystal's structure and ground state.", "In our tests on five chlorides and bromides, the gap in r²SCAN with a U was up to 1.5 eV too narrow.", "r²SCAN+U+rVV10 can choose the wrong magnetic order, or give one to a crystal that really has none."], "caution": "Some of these results are doubtful; see the notes after them.", "values": {"refractive_index_at_long_wavelengths": 1.84, "electronic_permittivity": 3.4, "refractive_index_at_589_nm": 1.91, "refractive_index_at_589_nm_by_polarisation": {"across c": 1.92, "along c": 1.89}, "birefringence_at_long_wavelengths": 0.02, "birefringence_at_589_nm": 0.029, "abbe_number": 16, "onset_of_direct_absorption_at_1_per_μm_eV": 3.37, "onset_above_band_gap_eV": 0.28, "onset_of_direct_absorption_at_10_per_μm_eV": 3.48, "direct_absorption_at_589_nm_per_μm": 0, "efficiency_of_an_ideal_solar_cell_0.5_μm_thick_by_direct_absorption_percent": 1.8}, "structure": {"cell": {"a": 7.485, "c": 6.69}, "sites": [["Cs", "2d", "1/3", "2/3", 0.2581], ["Na", "1a", 0, 0, 0], ["Cr", "1b", 0, 0, 0.5], ["Br", "6i", 0.1616, 0.8384, 0.7154]], "relaxed_in": "r²SCAN+U+rVV10 (U = 1 eV on Cr)", "starting_structure": "a calculated one, made by putting other elements into a structure from the Materials Project or the Crystallography Open Database and relaxing it with the learned potential PET-OMat"}, "ground_state": {"method": "r²SCAN+U+rVV10", "program": "dft", "energy_above_hull_meV_per_atom": 6, "magnetic_order": "antiferromagnetic"}, "notes_on_the_results": {"notes": ["Every transition is moved up by 0.92 eV, which makes the least direct gap 3.19 eV, as in HSE06. The band gap in HSE06 is 3.09 eV, and without phonons nothing is absorbed between the two.", "The transition across r²SCAN+U+rVV10's least direct gap is forbidden or nearly so: its Kane energy 2|p|²/m is under 0.01 eV. The first transition at that point whose mean Kane energy is 1 eV or more lies 2.23 eV higher.", "The polarisations' onsets lie close together: their spread, from where one reaches 1 per μm to where all do, is 0.07 eV.", "Up to 10 eV, the mean ε₂, smoothed by 0.1 eV, has peaks of 2.2 at 3.7 eV, 4.3 at 5.4 eV and 2.1 at 7.1 eV.", "Sunlight (AM1.5G) offers 1.4 mA/cm² above the band gap of 3.09 eV, of which a film 500 nm thick on a mirror, with no reflection at its front, absorbs 0.7 by direct transitions. With only the radiative loss of a perfect absorber with that gap, a film's efficiency would be 1.8%.", "The order of its spins splits polarisations that the given structure makes alike, so the spread of the onsets is unsure, and the birefringence may owe something to that order."]}, "run_times": {"this_property": ["HSE06 single point with band energies (20 atoms, 16 k-points, bands at 4 k-points, spin-polarised): 91 s on 32 vCPUs (Intel Xeon).", "r²SCAN+U+rVV10 single point with independent-particle optics (20 atoms, 72 k-points, 205 bands, k·p interpolation between the k-points, spin-polarised): 1.8 min on 16 vCPUs (AMD EPYC).", "r²SCAN+U+rVV10 single point with independent-particle optics (20 atoms, 72 k-points, 1 k-point for the optics, 49 empty bands, spin-polarised): 32 s on 16 vCPUs (AMD EPYC).", "Together these used 86 vCPU-minutes."]}}